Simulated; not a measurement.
{"formula": "TeSe", "space_group": "P1", "property": "point defect", "of": {"defect": "O on Se's site", "site": ["Se", "1a", 0.5047, 0.2229, 0.1666]}, "method": {"name": "r²SCAN+rVV10 supercell at one k-point, searched from several starting structures in PBEsol, corrected for its size, and set against HSE06's band edges", "program": "VASP 6.6.1, with our DFT code for the band edges and the permittivity, and pydefect 0.10.1 for the correction", "known_error": "This sort of defect wasn't checked systematically, but donors' levels deeper than 0.1 eV were 0.4 eV from measured ones on average, and anion vacancies' 0.6 eV; formation energies were 0.5 eV off for Schottky and Frenkel pairs, nearly all in halides, and a like calculation of neutral oxygen vacancies was 0.8 eV off."}, "notes": ["Charges from +2 to −2 were calculated, in a supercell of 48 atoms whose images lie 11.5 Å apart. There, at one mean-value k-point, away from Γ, VASP relaxed 20 defect structures with PBEsol, and then, with r²SCAN+rVV10, the best at each charge that the defect held. A relaxation stops, often at its first step in the second functional, once it is predicted to gain under 4 meV more in the first or 8 meV in the second, and that gain is counted. One that runs out of steps may have up to 50 meV left. The size correction (after Kumagai and Oba) uses a static permittivity of 19 to 31 by axis. Of three sites it is on the one that is lowest at a charge of 0, by 0.09 and 0.16 eV in PBEsol. Its other charges were started only there, and on another site its levels may differ.", "O₂ is taken as no richer than at 1000 K and 1 bar, and all else is at 0 K.", "An electron that might trap itself beside it wasn't sought. Only the nearest neighbours are listed, so longer bonds may be left out.", "The remaining notes are on the crystal's structure and ground state.", "Without spin–orbit coupling, a narrow gap in r²SCAN+rVV10 of a compound of Sb, Te, Hg or Tl can be too wide as well as too narrow.", "With spin–orbit coupling a gap in r²SCAN+rVV10 is usually too narrow, so it needn't be nearer the real one than the gap without."], "structure": {"cell": {"a": 4.314, "b": 4.361, "c": 10.986, "alpha": 89.07, "beta": 89.46, "gamma": 61.12}, "sites": [["Te", "1a", 0, 0, 0], ["Te", "1a", 0.0043, 0.9924, 0.5149], ["Te", "1a", 0.7362, 0.7229, 0.336], ["Se", "1a", 0.5047, 0.2229, 0.1666], ["Se", "1a", 0.504, 0.23, 0.6816], ["Se", "1a", 0.7339, 0.7725, 0.8357]], "relaxed_in": "r²SCAN+rVV10", "starting_structure": "a calculated one from the Materials Project"}, "values": {"host_band_gap_eV": 1.02, "stable_charges": [0, -2], "further_charges_may_be_stable": true, "transition_levels": [{"charges": "0/-2", "above_valence_band_eV": 0.69, "below_conduction_band_eV": 0.32}], "formation_energy_with_fermi_level_at_valence_band_top_eV": {"+2": 1.3, "+1": 1.85, "0": 1.22, "-2": 2.6}, "formation_energy_with_fermi_level_in_mid_gap_eV": 1.22, "growth_for_these_energies": {"favours_the_defect": "most", "chemical_potentials_from_elements_at_0_K_eV": {"O": -1.67, "Se": -0.01}, "in_equilibrium_with": ["solid TeSe₂ from the Materials Project", "solid TeO₂ from the Materials Project"]}}, "ground_state": {"method": "r²SCAN+rVV10", "program": "our DFT code", "energy_above_hull_meV_per_atom": 2, "magnetic_order": "none"}, "notes_on_the_results": {"notes": ["Aligned by the mean electrostatic potential, HSE06's valence-band top lies 0.19 eV below r²SCAN+rVV10's, and its conduction-band bottom 0.20 eV above r²SCAN+rVV10's, whose gap is 0.63 eV with the supercell's settings. These values leave out spin–orbit coupling, which narrows the ground state's gap by 0.14 eV. Unless it is said below, a deep level stays put while those edges move, so its depth changes by that edge's shift.", "The level (0/−2) takes more than one electron at once, and there the charge −1 lies at most 0.33 eV higher (which is what a free electron adds to the charge of 0), so the size of any negative U isn't known. No positive state was found to be stable in the gap (though the crossing (+2/0) lies only 0.04 eV inside the valence band).", "At a charge of 0, it has 2 Te at 2.04 Å, where Se had 2 Te at 2.61 to 2.65 Å, and lies 0.7 Å off the site. At a charge of −2, it has 2 Te at 1.96 to 2.20 Å, where Se had 2 Te at 2.61 to 2.65 Å, and lies 0.9 Å off the site, and one Te atom has moved 1.1 Å towards the defect's site.", "At a charge of +2 it or the atoms near it can rearrange, but the best such structure that was found misses being stable by 0.09 eV where it comes nearest: it has 2 Te at 2.01 Å, where Se had 2 Te at 2.61 to 2.65 Å (of which 1 Te is now 4.74 Å away), and lies 1.7 Å off the site, and one Te atom has moved 0.9 Å off its site.", "These energies put the crystal 2 meV per atom above its competing phases of other formulas, which is within the functional's error, so it is taken as level with them, which narrows the chemical potentials' range or fixes them."]}, "run_times": {"this_property": ["Our DFT code, r²SCAN single point, 2 runs (6 atoms): 10 s (50 k-points) and 26 s (252 k-points) on 4 vCPUs (Intel Xeon).", "Our DFT code, r²SCAN single point with band energies, 5 runs (6 atoms): from 14 s (140 k-points, bands at 15 k-points) to 56 s (140 k-points, bands at 370 k-points) on 4 vCPUs, summing to 2.3 min.", "Our DFT code, r²SCAN single point with band energies (6 atoms, 140 k-points, bands at 15 k-points): 5 s on 16 vCPUs (AMD EPYC).", "Our DFT code, HSE06 single point with band energies (6 atoms, 96 k-points, bands at 7 k-points): 4.0 min on 16 vCPUs (AMD EPYC).", "Our DFT code, r²SCAN DFPT Γ-point phonons, permittivity and Born charges with their ground state (6 atoms, 252 k-points, further k-points of its own for the field's response): 3.2 min on 16 vCPUs (AMD EPYC).", "pydefect, finite-size charge corrections, 17 runs: 2 to 3 s each on 4 vCPUs (AMD EPYC), summing to 45 s.", "Its runs, timed or not, include those on the perfect crystal, and any on an element, but not those behind its hull of competing phases."]}}